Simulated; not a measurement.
{"formula": "Rb2NaHgF6", "space_group": "I4/mmm", "property": "refractive index and optical absorption", "method": {"name": "r²SCAN by independent particles, moved to HSE06's gap, without excitons, local fields, phonons or spin–orbit coupling", "program": "dft", "known_error": "We have no test on magnets, and in our tests on 54 other crystals with direct gaps over 1.2 eV, it missed the refractive index measured below the gap by 3% on average."}, "notes": ["The onsets share the error of HSE06's gap. We have no test on such magnets, and in our tests on 44 magnetic insulators of 3d metals HSE06 missed the measured gap by 0.7 eV on average.", "Coordinates of k are in the reciprocal axes of the conventional cell.", "The remaining notes are on the crystal's structure and ground state.", "r²SCAN can choose the wrong magnetic order, or give one to a crystal that really has none."], "caution": "Some of these results are doubtful; see the notes after them.", "structure": {"cell": {"a": 6.104, "c": 9.079}, "sites": [["Rb", "4d", 0, 0.5, 0.25], ["Na", "2a", 0, 0, 0], ["Hg", "2b", 0, 0, 0.5], ["F", "4e", 0, 0, 0.2435], ["F", "8h", 0.2581, 0.2581, 0]], "relaxed_in": "r²SCAN", "starting_structure": "a calculated one from the Alexandria database"}, "values": {"refractive_index_at_long_wavelengths": 1.78, "electronic_permittivity": 3.16, "refractive_index_at_589_nm": 1.34, "refractive_index_at_589_nm_by_polarisation": {"across c": 1.43, "along c": 1.12}, "birefringence_at_long_wavelengths": 0.032, "birefringence_at_589_nm": 0.315, "abbe_number": null, "onset_of_direct_absorption_at_1_per_μm_eV": 1.4, "onset_above_band_gap_eV": 0.08, "onset_of_direct_absorption_at_10_per_μm_eV": 1.46, "direct_absorption_at_589_nm_per_μm": 0.17, "efficiency_of_an_ideal_solar_cell_0.5_μm_thick_by_direct_absorption_percent": 23.2}, "ground_state": {"method": "r²SCAN", "program": "dft", "energy_above_hull_meV_per_atom": 0, "magnetic_order": "ferromagnetic", "kind_of_order_is_decided_in_this_method": false}, "notes_on_the_results": {"notes": ["Every transition is moved up by 1.15 eV, which makes the least direct gap 1.40 eV, as in HSE06. The band gap in HSE06 is 1.32 eV, and without phonons nothing is absorbed between the two.", "The transition across r²SCAN's least direct gap, at the zone-boundary point k = (0.5, 0.5, 0.5), is weak: its Kane energy 2|p|²/m is 0.09 eV, as a mean over polarisations (0.00 across c and 0.28 along c). No transition at that point up to 3.0 eV higher has a mean Kane energy of 1 eV. But absorption is strong just above that gap, so the transition across the least direct gap doesn't describe the edge.", "Some polarisation reaches 1 per μm at 1.40 eV, and at 1.48 eV all of them do, a spread of 0.08 eV. By axis, it is first reached at 1.48 eV across c and 1.40 eV along c.", "Up to 8 eV, the mean ε₂, smoothed by 0.1 eV, has 5 peaks, of which the lowest in energy and the most prominent are 3.7 at 1.6 eV, 0.84 at 2.7 eV, 0.97 at 3.9 eV and 3.8 at 4.7 eV.", "Light of 589 nm lies above the direct gap, so the index there is the real part of a complex one, which we haven't tested and which can change fast with the wavelength. The mean index rises by 0.8230 from 656 to 486 nm, for an Abbe number of 0.4, which doesn't count, since the crystal absorbs at or near those wavelengths.", "Sunlight (AM1.5G) offers 35.5 mA/cm² above the band gap of 1.32 eV, of which a film 500 nm thick on a mirror, with no reflection at its front, absorbs 24.9 by direct transitions. With only the radiative loss of a perfect absorber with that gap, a film's efficiency would be 23.2%. That is as uncertain as the absorption near the edge.", "The shift exceeds the gap that it corrects, so the strength of the absorption near the edge is uncertain. Where that absorption is strong, the index is uncertain too, even at long wavelengths. In a magnet one shift for all transitions is crude, and those within an ion's own shell, which colour many such crystals, are missing. If p, d or f levels of Hg form a band edge, spin–orbit coupling mixes them, which can brighten a weak or forbidden transition, though not one that parity forbids, and can shrink the spread between polarisations.", "The remaining notes are on the crystal's structure and ground state.", "The crystal's relaxation began in space group Fm-3m with 10 atoms in the primitive cell, and didn't keep that symmetry.", "The magnetic order is undecided, since the lowest states are too close to rank with confidence.", "The gap depends on the order: in r²SCAN and on the same k-points, another state, with opposed spins and no net moment, has a gap that is 0.20 eV wider.", "In r²SCAN, a gap as narrow as this crystal's is often half the real one, or less."]}, "run_times": {"this_property": ["HSE06 single point with band energies (10 atoms, 75 k-points, bands at 4 k-points, spin-polarised): 23 s on 16 vCPUs (AMD EPYC).", "r²SCAN single point with independent-particle optics (10 atoms, 6×6×6 k-mesh, 80 bands, k·p interpolation between the k-points, spin-polarised): 34 s on 4 vCPUs (AMD EPYC).", "r²SCAN single point with independent-particle optics (10 atoms, 6×6×6 k-mesh, 1 k-point for the optics, 13 empty bands, spin-polarised): 37 s on 4 vCPUs (Intel Xeon).", "Together these used 11 vCPU-minutes."]}}